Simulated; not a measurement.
{"formula": "BaSr4Pd", "space_group": "C2/m", "property": "plasma frequency and Fermi velocity", "method": {"name": "r²SCAN", "program": "The DFT code and BoltzTraP2 26.3.1", "known_error": "In our tests on 28 metals, its plasma frequencies missed the measured ones by 13% in the median and were mostly too high, most of all in the magnets Fe and FeSn, at 1.7 and 2.6 times the measured."}, "notes": ["BoltzTraP2 interpolated the bands from 814 irreducible k-points. The sums over the Fermi surface are at 300 K, without spin–orbit coupling. The plasma frequency is Drude's, unscreened. All electrons are taken to have one mean free path λ, which isn't calculated. Correlations that make electrons heavier are left out.", "These are the figures of the magnetic order that is given, and can change much with that order.", "The remaining notes are on the crystal's structure and ground state.", "r²SCAN can give a metal moments that are too large, or that the real one lacks, and can choose the wrong order."], "caution": "The crystal's structure or ground state is in some doubt; see the notes after the results.", "values": {"plasma_frequency_eV": 1.78, "rms_fermi_velocity_1e5_m_per_s": 3.0, "resistivity_times_mean_free_path_1e-16_ohm_m2": 50.7, "lowest_plasma_frequency_eV": 1.58, "highest_plasma_frequency_eV": 1.99, "resistivity_times_mean_free_path_along_best_axis_1e-16_ohm_m2": 42.6, "resistivity_times_mean_free_path_along_worst_axis_1e-16_ohm_m2": 57.7, "spin_polarisation_of_current_percent": -10}, "structure": {"cell": {"a": 20.28, "b": 8.363, "c": 7.25, "beta": 106.86}, "sites": [["Ba", "4i", 0.1992, 0, 0.1811], ["Sr", "4g", 0, 0.257, 0], ["Sr", "4i", 0.3243, 0, 0.7863], ["Sr", "8j", 0.1041, 0.2563, 0.6152], ["Pd", "4i", 0.4797, 0, 0.6695]], "relaxed_in": "r²SCAN", "starting_structure": "a calculated one from the Alexandria database"}, "ground_state": {"method": "r²SCAN", "program": "dft", "energy_above_hull_meV_per_atom": 47, "magnetic_order": "ferromagnetic", "kind_of_order_is_decided_in_this_method": false}, "notes_on_the_results": {"notes": ["The plasma frequency is 1.99 eV at 2° from the normal to the bc plane, 1.73 along b and 1.58 at 2° from c, with a root mean square of 1.78.", "The resistivity times λ is 42.6 × 10⁻¹⁶ Ω m² at 6° from the normal to the bc plane, 54.6 along b and 57.7 at 6° from c, with a harmonic mean of 50.7.", "The mean plasma frequency is 1.19 eV for the majority spin and 1.32 eV for the minority spin, which add in squares. In these sums the two spins have 0.29 and 0.37 states per eV and atom, with root-mean-square velocities of 3.02 and 2.98 × 10⁵ m/s. With one relaxation time, the current's spin polarisation is 10%, in favour of the minority spin.", "The remaining notes are on the crystal's structure and ground state.", "Another structure of this formula, one from Alexandria in space group C2/c, lies 36 meV per atom below the crystal.", "The magnetic order is undecided, since no order with opposed spins was tried."]}, "run_times": {"this_property": ["r²SCAN single point with band energies, 8 runs (12 atoms, 160 k-points, spin-polarised): from 86 s (bands at 407 k-points) to 6.1 min (bands at 320 k-points) on 16 vCPUs, summing to 23 min.", "BoltzTraP2, band interpolation and Boltzmann transport, 4 runs (12 atoms, 17 bands): from 3 s (40 irreducible k-points) to 7 s (814 irreducible k-points) on 4 vCPUs (AMD EPYC), summing to 17 s.", "Together these used 6.1 vCPU-hours."]}}